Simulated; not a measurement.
{"material": "amorphous Nb₀.₆Hf₀.₄O₁.₉₇N₀.₂₂ on GaN", "family": "amorphous insulators on GaN and silicon carbide", "design": {"channel": "GaN", "host": "Nb", "guest": "Hf", "share": 0.4, "nitrogen": 0.1}, "what": "one periodic stack of amorphous Nb₀.₆Hf₀.₄O₁.₉₇N₀.₂₂ and GaN(0001), with two interfaces", "formula": "Ga120Hf13Nb20H18N128O73", "method": "Quenched from the melt with the learned potential PET-MAD, and partly relaxed in r²SCAN with the channel's inner planes held. The barriers use this stack's line-up, HSE06 edges for the channel, and dielectric-dependent PBE0 edges for the vibrating glass. The channel is two mirrored halves, whose backs are capped with hydrogen and face each other across a gap.", "check_against_measurements": {"summary": "Barriers for holes were compared with 18 photoemission values from three groups, mostly of simple oxides on GaN. A change of insulator within one group's values was 0.63 eV off, against 1.03 eV for predicting no change, but among the metal oxides alone it was hardly better than predicting no change. Barriers for electrons failed the same check (1.6 eV off, no better than no change), and oxynitrides, the interface's own dipole and the other properties are unchecked.", "properties": {"barrier for holes": {"bar": "missed, with an error in a change of 0.63 eV, where 0.5 was allowed and predicting no change gives 1.03", "least_change_taken_as_resolved": "0.65 eV"}}, "failed": {"barrier for electrons": "an error in a change of 1.63 eV, against a bar of 0.50 and 1.60 for predicting no change"}}, "known_limit": "Against 12 measured cases on GaN and SiC, ten of this method's conduction edges were within about 0.8 eV, as often high as low. MgO's was about 3 eV too low, and that of an oxide of Al and Ti 1.5 eV too high. So a change in the barrier for electrons between insulators was no better than predicting none.", "caveats": ["By our own rule, a cell is partly crystallised if its cations' strongest Bragg peak is over half a perfect crystal's. Glassy ones have 0.15 to 0.4 of it, and some lie between.", "The hybrid's gaps of these glasses can miss those of real films by about 2 eV either way. Silica's is 9.9 eV against a measured 8.9 (Afanas'ev and Stesmans, 2000), and MgO's barriers on GaN are 2.3 eV for holes and 0.1 for electrons, against a measured 1.2 and 2.8 (Supardan and colleagues, 2019)."], "quench_ps": 13.8, "partly_crystallised": false, "strongest_bragg_peak_of_the_cations": 0.288, "barriers_ev": {"electrons": 0.498, "holes": 0.656}, "r2scan_gap_at_one_k_point_ev": 2.287, "largest_force_left_ev_angstrom": 0.435, "structure_from_learned_potential": {"lattice_angstrom": [[9.567, 5.524, 0.0], [-9.567, 5.524, 0.0], [0.0, 0.0, 46.89]], "sites_fractional": [["Ga", 0.9969, 0.5002, 0.5964], ["Ga", 0.167, 0.8367, 0.5967], ["Ga", 0.9996, 0.0017, 0.5977], ["Ga", 0.1638, 0.3311, 0.5982], ["Ga", 0.3324, 0.6683, 0.5974], ["Ga", 0.3304, 0.1663, 0.5984], ["Ga", 0.4994, 0.5004, 0.5984], ["Ga", 0.6617, 0.8311, 0.5976], ["Ga", 0.4977, 0.0028, 0.5997], ["Ga", 0.6616, 0.3321, 0.5992], ["Ga", 0.8323, 0.6689, 0.5971], ["Ga", 0.8291, 0.1692, 0.5979], ["N", 0.165, 0.6683, 0.5841], ["N", 0.3336, 0.0029, 0.5838], ["N", 0.1655, 0.1678, 0.5839], ["N", 0.3322, 0.4997, 0.585], ["N", 0.4974, 0.8359, 0.5851], ["N", 0.4969, 0.3337, 0.5846], ["N", 0.6645, 0.6659, 0.5838], ["N", 0.8298, 0.0002, 0.5857], ["N", 0.6626, 0.1673, 0.5841], ["N", 0.8295, 0.4998, 0.5852], ["N", 0.9987, 0.8346, 0.5844], ["N", 0.998, 0.3326, 0.5842], ["Ga", 0.1668, 0.6671, 0.5426], ["Ga", 0.3343, 0.0011, 0.5428], ["Ga", 0.1672, 0.1671, 0.5428], ["Ga", 0.3335, 0.4996, 0.5431], ["Ga", 0.4997, 0.8344, 0.5432], ["Ga", 0.4997, 0.3332, 0.5432], ["Ga", 0.666, 0.6661, 0.5426], ["Ga", 0.8329, 0.0002, 0.5433], ["Ga", 0.6656, 0.1666, 0.5431], ["Ga", 0.8321, 0.4993, 0.5431], ["Ga", 0.0001, 0.8337, 0.5427], ["Ga", 0.9999, 0.3327, 0.5428], ["N", 0.0, 0.5, 0.5293], ["N", 0.1667, 0.8333, 0.5293], ["N", 0.0, 0.0, 0.5293], ["N", 0.1667, 0.3333, 0.5293], ["N", 0.3333, 0.6667, 0.5293], ["N", 0.3333, 0.1667, 0.5293], ["N", 0.5, 0.5, 0.5293], ["N", 0.6667, 0.8333, 0.5293], ["N", 0.5, 0.0, 0.5293], ["N", 0.6667, 0.3333, 0.5293], ["N", 0.8333, 0.6667, 0.5293], ["N", 0.8333, 0.1667, 0.5293], ["Ga", 0.0, 0.5, 0.4876], ["Ga", 0.1667, 0.8333, 0.4876], ["Ga", 0.0, 0.0, 0.4876], ["Ga", 0.1667, 0.3333, 0.4876], ["Ga", 0.3333, 0.6667, 0.4876], ["Ga", 0.3333, 0.1667, 0.4876], ["Ga", 0.5, 0.5, 0.4876], ["Ga", 0.6667, 0.8333, 0.4876], ["Ga", 0.5, 0.0, 0.4876], ["Ga", 0.6667, 0.3333, 0.4876], ["Ga", 0.8333, 0.6667, 0.4876], ["Ga", 0.8333, 0.1667, 0.4876], ["N", 0.1667, 0.6667, 0.4739], ["N", 0.3333, 1.0, 0.4739], ["N", 0.1667, 0.1667, 0.4739], ["N", 0.3333, 0.5, 0.4739], ["N", 0.5, 0.8333, 0.4739], ["N", 0.5, 0.3333, 0.4739], ["N", 0.6667, 0.6667, 0.4739], ["N", 0.8333, 1.0, 0.4739], ["N", 0.6667, 0.1667, 0.4739], ["N", 0.8333, 0.5, 0.4739], ["N", 0.0, 0.8333, 0.4739], ["N", 1.0, 0.3333, 0.4739], ["Ga", 0.1667, 0.6667, 0.4322], ["Ga", 0.3333, 1.0, 0.4322], ["Ga", 0.1667, 0.1667, 0.4322], ["Ga", 0.3333, 0.5, 0.4322], ["Ga", 0.5, 0.8333, 0.4322], ["Ga", 0.5, 0.3333, 0.4322], ["Ga", 0.6667, 0.6667, 0.4322], ["Ga", 0.8333, 1.0, 0.4322], ["Ga", 0.6667, 0.1667, 0.4322], ["Ga", 0.8333, 0.5, 0.4322], ["Ga", 0.0, 0.8333, 0.4322], ["Ga", 1.0, 0.3333, 0.4322], ["N", 0.0, 0.5, 0.4186], ["N", 0.1667, 0.8333, 0.4186], ["N", 0.0, 0.0, 0.4186], ["N", 0.1667, 0.3333, 0.4186], ["N", 0.3333, 0.6667, 0.4186], ["N", 0.3333, 0.1667, 0.4186], ["N", 0.5, 0.5, 0.4186], ["N", 0.6667, 0.8333, 0.4186], ["N", 0.5, 0.0, 0.4186], ["N", 0.6667, 0.3333, 0.4186], ["N", 0.8333, 0.6667, 0.4186], ["N", 0.8333, 0.1667, 0.4186], ["Ga", 0.0, 0.5, 0.3768], ["Ga", 0.1667, 0.8333, 0.3768], ["Ga", 0.0, 0.0, 0.3768], ["Ga", 0.1667, 0.3333, 0.3768], ["Ga", 0.3333, 0.6667, 0.3768], ["Ga", 0.3333, 0.1667, 0.3768], ["Ga", 0.5, 0.5, 0.3768], ["Ga", 0.6667, 0.8333, 0.3768], ["Ga", 0.5, 0.0, 0.3768], ["Ga", 0.6667, 0.3333, 0.3768], ["Ga", 0.8333, 0.6667, 0.3768], ["Ga", 0.8333, 0.1667, 0.3768], ["N", 0.1667, 0.6667, 0.3632], ["N", 0.3333, 1.0, 0.3632], ["N", 0.1667, 0.1667, 0.3632], ["N", 0.3333, 0.5, 0.3632], ["N", 0.5, 0.8333, 0.3632], ["N", 0.5, 0.3333, 0.3632], ["N", 0.6667, 0.6667, 0.3632], ["N", 0.8333, 1.0, 0.3632], ["N", 0.6667, 0.1667, 0.3632], ["N", 0.8333, 0.5, 0.3632], ["N", 0.0, 0.8333, 0.3632], ["N", 1.0, 0.3333, 0.3632], ["H", 0.3333, 1.0, 0.3414], ["H", 0.1667, 0.1667, 0.3414], ["H", 0.3333, 0.5, 0.3414], ["H", 0.5, 0.8333, 0.3414], ["H", 0.6667, 0.6667, 0.3414], ["H", 0.6667, 0.1667, 0.3414], ["H", 0.8333, 0.5, 0.3414], ["H", 0.0, 0.8333, 0.3414], ["H", 1.0, 0.3333, 0.3414], ["Ga", 0.0045, 0.5029, 0.998], ["Ga", 0.1722, 0.839, 0.9995], ["Ga", 0.9989, 0.0015, 0.9999], ["Ga", 0.1688, 0.3332, 0.9993], ["Ga", 0.3353, 0.6688, 0.0003], ["Ga", 0.3362, 0.1673, 0.9996], ["Ga", 0.5026, 0.5017, 0.0007], ["Ga", 0.6685, 0.831, 0.9999], ["Ga", 0.5088, 0.0017, 0.0027], ["Ga", 0.6662, 0.3332, 0.0012], ["Ga", 0.8346, 0.6662, 0.0004], ["Ga", 0.835, 0.1716, 0.9997], ["N", 0.168, 0.6682, 0.0133], ["N", 0.34, 0.0026, 0.0137], ["N", 0.1681, 0.1681, 0.0139], ["N", 0.3334, 0.5007, 0.0131], ["N", 0.5014, 0.8302, 0.0145], ["N", 0.5007, 0.3348, 0.0139], ["N", 0.6693, 0.6663, 0.0147], ["N", 0.8313, 0.0022, 0.013], ["N", 0.6714, 0.1713, 0.0155], ["N", 0.8374, 0.4995, 0.0126], ["N", 0.002, 0.8347, 0.0129], ["N", 0.005, 0.3374, 0.0128], ["Ga", 0.1666, 0.6666, 0.0549], ["Ga", 0.334, 0.0004, 0.0553], ["Ga", 0.167, 0.1672, 0.0551], ["Ga", 0.333, 0.4999, 0.0551], ["Ga", 0.5002, 0.8323, 0.0557], ["Ga", 0.4998, 0.3333, 0.0554], ["Ga", 0.6669, 0.6667, 0.0557], ["Ga", 0.8329, 0.0004, 0.0549], ["Ga", 0.6679, 0.1675, 0.0561], ["Ga", 0.8345, 0.4998, 0.0549], ["Ga", 0.0004, 0.8337, 0.0549], ["Ga", 0.001, 0.3343, 0.0548], ["N", 0.0, 0.5, 0.069], ["N", 0.1667, 0.8333, 0.069], ["N", 0.0, 0.0, 0.069], ["N", 0.1667, 0.3333, 0.069], ["N", 0.3333, 0.6667, 0.069], ["N", 0.3333, 0.1667, 0.069], ["N", 0.5, 0.5, 0.069], ["N", 0.6667, 0.8333, 0.069], ["N", 0.5, 0.0, 0.069], ["N", 0.6667, 0.3333, 0.069], ["N", 0.8333, 0.6667, 0.069], ["N", 0.8333, 0.1667, 0.069], ["Ga", 0.0, 0.5, 0.1108], ["Ga", 0.1667, 0.8333, 0.1108], ["Ga", 0.0, 0.0, 0.1108], ["Ga", 0.1667, 0.3333, 0.1108], ["Ga", 0.3333, 0.6667, 0.1108], ["Ga", 0.3333, 0.1667, 0.1108], ["Ga", 0.5, 0.5, 0.1108], ["Ga", 0.6667, 0.8333, 0.1108], ["Ga", 0.5, 0.0, 0.1108], ["Ga", 0.6667, 0.3333, 0.1108], ["Ga", 0.8333, 0.6667, 0.1108], ["Ga", 0.8333, 0.1667, 0.1108], ["N", 0.1667, 0.6667, 0.1244], ["N", 0.3333, 1.0, 0.1244], ["N", 0.1667, 0.1667, 0.1244], ["N", 0.3333, 0.5, 0.1244], ["N", 0.5, 0.8333, 0.1244], ["N", 0.5, 0.3333, 0.1244], ["N", 0.6667, 0.6667, 0.1244], ["N", 0.8333, 1.0, 0.1244], ["N", 0.6667, 0.1667, 0.1244], ["N", 0.8333, 0.5, 0.1244], ["N", 0.0, 0.8333, 0.1244], ["N", 1.0, 0.3333, 0.1244], ["Ga", 0.1667, 0.6667, 0.1662], ["Ga", 0.3333, 1.0, 0.1662], ["Ga", 0.1667, 0.1667, 0.1662], ["Ga", 0.3333, 0.5, 0.1662], ["Ga", 0.5, 0.8333, 0.1662], ["Ga", 0.5, 0.3333, 0.1662], ["Ga", 0.6667, 0.6667, 0.1662], ["Ga", 0.8333, 1.0, 0.1662], ["Ga", 0.6667, 0.1667, 0.1662], ["Ga", 0.8333, 0.5, 0.1662], ["Ga", 0.0, 0.8333, 0.1662], ["Ga", 1.0, 0.3333, 0.1662], ["N", 0.0, 0.5, 0.1798], ["N", 0.1667, 0.8333, 0.1798], ["N", 0.0, 0.0, 0.1798], ["N", 0.1667, 0.3333, 0.1798], ["N", 0.3333, 0.6667, 0.1798], ["N", 0.3333, 0.1667, 0.1798], ["N", 0.5, 0.5, 0.1798], ["N", 0.6667, 0.8333, 0.1798], ["N", 0.5, 0.0, 0.1798], ["N", 0.6667, 0.3333, 0.1798], ["N", 0.8333, 0.6667, 0.1798], ["N", 0.8333, 0.1667, 0.1798], ["Ga", 0.0, 0.5, 0.2216], ["Ga", 0.1667, 0.8333, 0.2216], ["Ga", 0.0, 0.0, 0.2216], ["Ga", 0.1667, 0.3333, 0.2216], ["Ga", 0.3333, 0.6667, 0.2216], ["Ga", 0.3333, 0.1667, 0.2216], ["Ga", 0.5, 0.5, 0.2216], ["Ga", 0.6667, 0.8333, 0.2216], ["Ga", 0.5, 0.0, 0.2216], ["Ga", 0.6667, 0.3333, 0.2216], ["Ga", 0.8333, 0.6667, 0.2216], ["Ga", 0.8333, 0.1667, 0.2216], ["N", 0.1667, 0.6667, 0.2352], ["N", 0.3333, 1.0, 0.2352], ["N", 0.1667, 0.1667, 0.2352], ["N", 0.3333, 0.5, 0.2352], ["N", 0.5, 0.8333, 0.2352], ["N", 0.5, 0.3333, 0.2352], ["N", 0.6667, 0.6667, 0.2352], ["N", 0.8333, 1.0, 0.2352], ["N", 0.6667, 0.1667, 0.2352], ["N", 0.8333, 0.5, 0.2352], ["N", 0.0, 0.8333, 0.2352], ["N", 1.0, 0.3333, 0.2352], ["H", 0.3333, 1.0, 0.257], ["H", 0.1667, 0.1667, 0.257], ["H", 0.3333, 0.5, 0.257], ["H", 0.5, 0.8333, 0.257], ["H", 0.6667, 0.6667, 0.257], ["H", 0.6667, 0.1667, 0.257], ["H", 0.8333, 0.5, 0.257], ["H", 0.0, 0.8333, 0.257], ["H", 1.0, 0.3333, 0.257], ["O", 0.6107, 0.0825, 0.8629], ["O", 0.2625, 0.6811, 0.7416], ["Hf", 0.1783, 0.6039, 0.8735], ["O", 0.5111, 0.6638, 0.9167], ["O", 0.1041, 0.8088, 0.7352], ["Hf", 0.488, 0.3173, 0.8901], ["O", 0.1725, 0.3361, 0.9577], ["Nb", 0.1002, 0.9665, 0.7243], ["O", 0.2964, 0.831, 0.8549], ["O", 0.012, 0.1784, 0.9138], ["O", 0.8573, 0.2415, 0.8379], ["O", 0.3109, 0.6421, 0.6366], ["O", 0.966, 0.522, 0.7342], ["O", 0.7982, 0.1848, 0.6362], ["Hf", 0.1418, 0.7944, 0.822], ["O", 0.8462, 0.2276, 0.9615], ["O", 0.0114, 0.5002, 0.6357], ["O", 0.9278, 0.9453, 0.7358], ["O", 0.6953, 0.7593, 0.7705], ["O", 0.4502, 0.357, 0.8494], ["Nb", 0.6208, 0.3764, 0.8205], ["O", 0.0801, 0.6093, 0.8386], ["Nb", 0.1819, 0.696, 0.9374], ["O", 0.9936, 0.7044, 0.7904], ["N", 0.3444, 0.071, 0.8836], ["O", 0.9682, 0.6471, 0.6893], ["Hf", 0.7851, 0.2893, 0.8733], ["N", 0.2393, 0.1113, 0.7452], ["Hf", 0.5952, 0.5519, 0.7635], ["Nb", 0.4438, 0.9719, 0.8802], ["O", 0.3381, 0.5006, 0.798], ["Nb", 0.6798, 0.6481, 0.9357], ["O", 0.7138, 0.9585, 0.9157], ["O", 0.7271, 0.9911, 0.8071], ["O", 0.4883, 0.1735, 0.6822], ["Hf", 0.8136, 0.9972, 0.7057], ["O", 0.1644, 0.3377, 0.7442], ["O", 0.774, 0.3387, 0.6902], ["O", 0.4305, 0.5339, 0.7412], ["O", 0.8623, 0.9913, 0.8627], ["O", 0.3134, 0.1559, 0.9614], ["Nb", 0.9127, 0.1124, 0.8304], ["Nb", 0.1489, 0.9112, 0.8848], ["O", 0.2836, 0.8406, 0.69], ["O", 0.6354, 0.2939, 0.9623], ["O", 0.1537, 0.534, 0.6922], ["Nb", 0.1553, 0.6912, 0.7127], ["O", 0.7527, 0.0292, 0.7441], ["Hf", 0.0028, 0.3466, 0.9289], ["Hf", 0.3215, 0.3208, 0.7304], ["O", 0.3442, 0.6796, 0.9592], ["N", 0.1902, 0.8277, 0.9598], ["Nb", 0.3275, 0.9875, 0.6608], ["O", 0.0225, 0.0324, 0.6364], ["Hf", 0.2947, 0.3878, 0.833], ["Nb", 0.1571, 0.4974, 0.6536], ["O", 0.2687, 0.9514, 0.7946], ["O", 0.6198, 0.26, 0.9049], ["O", 0.4685, 0.3313, 0.7596], ["Nb", 0.8109, 0.5066, 0.7055], ["Nb", 0.4688, 0.3211, 0.6628], ["Hf", 0.5232, 0.8376, 0.9357], ["O", 0.3503, 0.7762, 0.9053], ["Nb", 0.7963, 0.9523, 0.775], ["N", 0.3232, 0.1724, 0.6396], ["O", 0.7754, 0.4075, 0.7964], ["O", 0.6362, 0.7848, 0.6359], ["O", 0.0359, 0.5203, 0.957], ["O", 0.7998, 0.638, 0.9617], ["O", 0.6971, 0.3962, 0.8572], ["O", 0.0688, 0.4925, 0.7833], ["O", 0.6366, 0.3182, 0.6383], ["O", 0.8096, 0.7865, 0.9104], ["Hf", 0.2461, 0.5151, 0.7637], ["N", 0.0729, 0.9878, 0.9072], ["O", 0.6559, 0.5118, 0.6854], ["O", 0.6122, 0.4972, 0.9102], ["O", 0.496, 0.507, 0.9614], ["O", 0.1026, 0.7283, 0.9015], ["O", 0.0016, 0.1352, 0.6904], ["O", 0.6079, 0.5228, 0.8053], ["O", 0.6853, 0.0507, 0.6872], ["O", 0.8093, 0.2229, 0.9116], ["O", 0.1947, 0.5088, 0.9153], ["O", 0.7487, 0.807, 0.689], ["O", 0.9967, 0.0228, 0.9617], ["O", 0.2648, 0.2141, 0.805], ["Nb", 0.687, 0.6791, 0.6583], ["Nb", 0.3373, 0.1377, 0.7832], ["N", 0.153, 0.3286, 0.6397], ["O", 0.0979, 0.2376, 0.8401], ["O", 0.5219, 0.4997, 0.6387], ["O", 0.6525, 0.7917, 0.9612], ["O", 0.5814, 0.005, 0.9664], ["Nb", 0.1394, 0.1696, 0.662], ["Hf", 0.161, 0.1438, 0.939], ["Hf", 0.3526, 0.487, 0.9322], ["O", 0.1953, 0.8689, 0.6353], ["O", 0.8289, 0.6907, 0.6368], ["O", 0.7521, 0.5409, 0.7443], ["O", 0.5107, 0.0091, 0.9196], ["N", 0.4909, 0.0191, 0.6404], ["N", 0.3264, 0.3161, 0.6867], ["Nb", 0.9314, 0.5323, 0.7744], ["O", 0.3256, 0.3161, 0.911], ["O", 0.5101, 0.1999, 0.806], ["O", 0.2876, 0.5241, 0.8585], ["Nb", 0.6663, 0.1721, 0.6622], ["Nb", 0.6622, 0.1737, 0.94], ["Nb", 0.8797, 0.9811, 0.9024], ["O", 0.9815, 0.4342, 0.8875], ["O", 0.9708, 0.0583, 0.7948], ["O", 0.1634, 0.012, 0.6859], ["O", 0.07, 0.8833, 0.848]]}, "structure_after_r2scan": {"lattice_angstrom": [[9.567, 5.524, 0.0], [-9.567, 5.524, 0.0], [0.0, 0.0, 46.89]], "sites_fractional": [["Ga", 0.0002, 0.499, 0.597], ["Ga", 0.1702, 0.8357, 0.597], ["Ga", 0.0018, 0.0006, 0.5978], ["Ga", 0.1653, 0.329, 0.5993], ["Ga", 0.3342, 0.6663, 0.5975], ["Ga", 0.3333, 0.166, 0.5989], ["Ga", 0.5011, 0.4985, 0.5987], ["Ga", 0.6641, 0.8301, 0.5978], ["Ga", 0.5011, 0.0017, 0.5998], ["Ga", 0.6646, 0.3307, 0.5994], ["Ga", 0.835, 0.6678, 0.5973], ["Ga", 0.8321, 0.1685, 0.5973], ["N", 0.1674, 0.6673, 0.5843], ["N", 0.3364, 0.0025, 0.5841], ["N", 0.1677, 0.1669, 0.5842], ["N", 0.3338, 0.4974, 0.5852], ["N", 0.4996, 0.8341, 0.5851], ["N", 0.4999, 0.3329, 0.5849], ["N", 0.6666, 0.6647, 0.584], ["N", 0.8324, 0.999, 0.5856], ["N", 0.6652, 0.1666, 0.584], ["N", 0.8325, 0.499, 0.5855], ["N", 0.0016, 0.8339, 0.5847], ["N", 0.0014, 0.3322, 0.5842], ["Ga", 0.167, 0.667, 0.5428], ["Ga", 0.3346, 0.0012, 0.543], ["Ga", 0.1675, 0.1674, 0.543], ["Ga", 0.3334, 0.4991, 0.5434], ["Ga", 0.4999, 0.8342, 0.5432], ["Ga", 0.4999, 0.3332, 0.5434], ["Ga", 0.6661, 0.666, 0.5428], ["Ga", 0.8332, 1.0, 0.5433], ["Ga", 0.6657, 0.1666, 0.543], ["Ga", 0.8325, 0.4993, 0.5433], ["Ga", 0.0004, 0.8336, 0.5429], ["Ga", 0.0006, 0.3329, 0.5429], ["N", 0.0, 0.5, 0.5293], ["N", 0.1667, 0.8333, 0.5293], ["N", 0.0, 0.0, 0.5293], ["N", 0.1667, 0.3333, 0.5293], ["N", 0.3333, 0.6667, 0.5293], ["N", 0.3333, 0.1667, 0.5293], ["N", 0.5, 0.5, 0.5293], ["N", 0.6667, 0.8333, 0.5293], ["N", 0.5, 0.0, 0.5293], ["N", 0.6667, 0.3333, 0.5293], ["N", 0.8333, 0.6667, 0.5293], ["N", 0.8333, 0.1667, 0.5293], ["Ga", 0.0, 0.5, 0.4876], ["Ga", 0.1667, 0.8333, 0.4876], ["Ga", 0.0, 0.0, 0.4876], ["Ga", 0.1667, 0.3333, 0.4876], ["Ga", 0.3333, 0.6667, 0.4876], ["Ga", 0.3333, 0.1667, 0.4876], ["Ga", 0.5, 0.5, 0.4876], ["Ga", 0.6667, 0.8333, 0.4876], ["Ga", 0.5, 0.0, 0.4876], ["Ga", 0.6667, 0.3333, 0.4876], ["Ga", 0.8333, 0.6667, 0.4876], ["Ga", 0.8333, 0.1667, 0.4876], ["N", 0.1667, 0.6667, 0.4739], ["N", 0.3333, 1.0, 0.4739], ["N", 0.1667, 0.1667, 0.4739], ["N", 0.3333, 0.5, 0.4739], ["N", 0.5, 0.8333, 0.4739], ["N", 0.5, 0.3333, 0.4739], ["N", 0.6667, 0.6667, 0.4739], ["N", 0.8333, 1.0, 0.4739], ["N", 0.6667, 0.1667, 0.4739], ["N", 0.8333, 0.5, 0.4739], ["N", 0.0, 0.8333, 0.4739], ["N", 1.0, 0.3333, 0.4739], ["Ga", 0.1667, 0.6667, 0.4322], ["Ga", 0.3333, 1.0, 0.4322], ["Ga", 0.1667, 0.1667, 0.4322], ["Ga", 0.3333, 0.5, 0.4322], ["Ga", 0.5, 0.8333, 0.4322], ["Ga", 0.5, 0.3333, 0.4322], ["Ga", 0.6667, 0.6667, 0.4322], ["Ga", 0.8333, 1.0, 0.4322], ["Ga", 0.6667, 0.1667, 0.4322], ["Ga", 0.8333, 0.5, 0.4322], ["Ga", 0.0, 0.8333, 0.4322], ["Ga", 1.0, 0.3333, 0.4322], ["N", 0.0, 0.5, 0.4186], ["N", 0.1667, 0.8333, 0.4186], ["N", 0.0, 0.0, 0.4186], ["N", 0.1667, 0.3333, 0.4186], ["N", 0.3333, 0.6667, 0.4186], ["N", 0.3333, 0.1667, 0.4186], ["N", 0.5, 0.5, 0.4186], ["N", 0.6667, 0.8333, 0.4186], ["N", 0.5, 0.0, 0.4186], ["N", 0.6667, 0.3333, 0.4186], ["N", 0.8333, 0.6667, 0.4186], ["N", 0.8333, 0.1667, 0.4186], ["Ga", 0.0, 0.5, 0.3768], ["Ga", 0.1667, 0.8333, 0.3768], ["Ga", 0.0, 0.0, 0.3768], ["Ga", 0.1667, 0.3333, 0.3768], ["Ga", 0.3333, 0.6667, 0.3768], ["Ga", 0.3333, 0.1667, 0.3768], ["Ga", 0.5, 0.5, 0.3768], ["Ga", 0.6667, 0.8333, 0.3768], ["Ga", 0.5, 0.0, 0.3768], ["Ga", 0.6667, 0.3333, 0.3768], ["Ga", 0.8333, 0.6667, 0.3768], ["Ga", 0.8333, 0.1667, 0.3768], ["N", 0.1667, 0.6667, 0.3632], ["N", 0.3333, 1.0, 0.3632], ["N", 0.1667, 0.1667, 0.3632], ["N", 0.3333, 0.5, 0.3632], ["N", 0.5, 0.8333, 0.3632], ["N", 0.5, 0.3333, 0.3632], ["N", 0.6667, 0.6667, 0.3632], ["N", 0.8333, 1.0, 0.3632], ["N", 0.6667, 0.1667, 0.3632], ["N", 0.8333, 0.5, 0.3632], ["N", 0.0, 0.8333, 0.3632], ["N", 1.0, 0.3333, 0.3632], ["H", 0.3333, 1.0, 0.3414], ["H", 0.1667, 0.1667, 0.3414], ["H", 0.3333, 0.5, 0.3414], ["H", 0.5, 0.8333, 0.3414], ["H", 0.6667, 0.6667, 0.3414], ["H", 0.6667, 0.1667, 0.3414], ["H", 0.8333, 0.5, 0.3414], ["H", 0.0, 0.8333, 0.3414], ["H", 1.0, 0.3333, 0.3414], ["Ga", 0.004, 0.5011, 0.9982], ["Ga", 0.1718, 0.8372, 0.9994], ["Ga", 0.9989, 0.0003, 0.0003], ["Ga", 0.1679, 0.3313, 0.9994], ["Ga", 0.3347, 0.6673, 0.0003], ["Ga", 0.3357, 0.1656, 0.9997], ["Ga", 0.5022, 0.5008, 0.001], ["Ga", 0.6683, 0.8297, 0.0001], ["Ga", 0.5091, 0.0005, 0.0028], ["Ga", 0.6656, 0.3316, 0.0014], ["Ga", 0.8339, 0.665, 0.0004], ["Ga", 0.8346, 0.1703, 0.9998], ["N", 0.1676, 0.6664, 0.0134], ["N", 0.3397, 0.0009, 0.0136], ["N", 0.1682, 0.167, 0.014], ["N", 0.3327, 0.4993, 0.0132], ["N", 0.5013, 0.8288, 0.0145], ["N", 0.5003, 0.3334, 0.0139], ["N", 0.6691, 0.6654, 0.0148], ["N", 0.8312, 0.0012, 0.0131], ["N", 0.6715, 0.1701, 0.0155], ["N", 0.837, 0.4984, 0.0126], ["N", 0.0019, 0.8333, 0.013], ["N", 0.0044, 0.3358, 0.0129], ["Ga", 0.1666, 0.6664, 0.055], ["Ga", 0.3339, 0.0002, 0.0553], ["Ga", 0.167, 0.1672, 0.0552], ["Ga", 0.3327, 0.4997, 0.0551], ["Ga", 0.5001, 0.8322, 0.0557], ["Ga", 0.4996, 0.3331, 0.0554], ["Ga", 0.667, 0.6666, 0.0557], ["Ga", 0.8327, 0.0003, 0.055], ["Ga", 0.6678, 0.1674, 0.0562], ["Ga", 0.8344, 0.4998, 0.0549], ["Ga", 0.0004, 0.8334, 0.0549], ["Ga", 0.0009, 0.3341, 0.0548], ["N", 0.0, 0.5, 0.069], ["N", 0.1667, 0.8333, 0.069], ["N", 0.0, 0.0, 0.069], ["N", 0.1667, 0.3333, 0.069], ["N", 0.3333, 0.6667, 0.069], ["N", 0.3333, 0.1667, 0.069], ["N", 0.5, 0.5, 0.069], ["N", 0.6667, 0.8333, 0.069], ["N", 0.5, 0.0, 0.069], ["N", 0.6667, 0.3333, 0.069], ["N", 0.8333, 0.6667, 0.069], ["N", 0.8333, 0.1667, 0.069], ["Ga", 0.0, 0.5, 0.1108], ["Ga", 0.1667, 0.8333, 0.1108], ["Ga", 0.0, 0.0, 0.1108], ["Ga", 0.1667, 0.3333, 0.1108], ["Ga", 0.3333, 0.6667, 0.1108], ["Ga", 0.3333, 0.1667, 0.1108], ["Ga", 0.5, 0.5, 0.1108], ["Ga", 0.6667, 0.8333, 0.1108], ["Ga", 0.5, 0.0, 0.1108], ["Ga", 0.6667, 0.3333, 0.1108], ["Ga", 0.8333, 0.6667, 0.1108], ["Ga", 0.8333, 0.1667, 0.1108], ["N", 0.1667, 0.6667, 0.1244], ["N", 0.3333, 1.0, 0.1244], ["N", 0.1667, 0.1667, 0.1244], ["N", 0.3333, 0.5, 0.1244], ["N", 0.5, 0.8333, 0.1244], ["N", 0.5, 0.3333, 0.1244], ["N", 0.6667, 0.6667, 0.1244], ["N", 0.8333, 1.0, 0.1244], ["N", 0.6667, 0.1667, 0.1244], ["N", 0.8333, 0.5, 0.1244], ["N", 0.0, 0.8333, 0.1244], ["N", 1.0, 0.3333, 0.1244], ["Ga", 0.1667, 0.6667, 0.1662], ["Ga", 0.3333, 1.0, 0.1662], ["Ga", 0.1667, 0.1667, 0.1662], ["Ga", 0.3333, 0.5, 0.1662], ["Ga", 0.5, 0.8333, 0.1662], ["Ga", 0.5, 0.3333, 0.1662], ["Ga", 0.6667, 0.6667, 0.1662], ["Ga", 0.8333, 1.0, 0.1662], ["Ga", 0.6667, 0.1667, 0.1662], ["Ga", 0.8333, 0.5, 0.1662], ["Ga", 0.0, 0.8333, 0.1662], ["Ga", 1.0, 0.3333, 0.1662], ["N", 0.0, 0.5, 0.1798], ["N", 0.1667, 0.8333, 0.1798], ["N", 0.0, 0.0, 0.1798], ["N", 0.1667, 0.3333, 0.1798], ["N", 0.3333, 0.6667, 0.1798], ["N", 0.3333, 0.1667, 0.1798], ["N", 0.5, 0.5, 0.1798], ["N", 0.6667, 0.8333, 0.1798], ["N", 0.5, 0.0, 0.1798], ["N", 0.6667, 0.3333, 0.1798], ["N", 0.8333, 0.6667, 0.1798], ["N", 0.8333, 0.1667, 0.1798], ["Ga", 0.0, 0.5, 0.2216], ["Ga", 0.1667, 0.8333, 0.2216], ["Ga", 0.0, 0.0, 0.2216], ["Ga", 0.1667, 0.3333, 0.2216], ["Ga", 0.3333, 0.6667, 0.2216], ["Ga", 0.3333, 0.1667, 0.2216], ["Ga", 0.5, 0.5, 0.2216], ["Ga", 0.6667, 0.8333, 0.2216], ["Ga", 0.5, 0.0, 0.2216], ["Ga", 0.6667, 0.3333, 0.2216], ["Ga", 0.8333, 0.6667, 0.2216], ["Ga", 0.8333, 0.1667, 0.2216], ["N", 0.1667, 0.6667, 0.2352], ["N", 0.3333, 1.0, 0.2352], ["N", 0.1667, 0.1667, 0.2352], ["N", 0.3333, 0.5, 0.2352], ["N", 0.5, 0.8333, 0.2352], ["N", 0.5, 0.3333, 0.2352], ["N", 0.6667, 0.6667, 0.2352], ["N", 0.8333, 1.0, 0.2352], ["N", 0.6667, 0.1667, 0.2352], ["N", 0.8333, 0.5, 0.2352], ["N", 0.0, 0.8333, 0.2352], ["N", 1.0, 0.3333, 0.2352], ["H", 0.3333, 1.0, 0.257], ["H", 0.1667, 0.1667, 0.257], ["H", 0.3333, 0.5, 0.257], ["H", 0.5, 0.8333, 0.257], ["H", 0.6667, 0.6667, 0.257], ["H", 0.6667, 0.1667, 0.257], ["H", 0.8333, 0.5, 0.257], ["H", 0.0, 0.8333, 0.257], ["H", 1.0, 0.3333, 0.257], ["O", 0.6096, 0.081, 0.8638], ["O", 0.2497, 0.6733, 0.744], ["Hf", 0.1802, 0.5973, 0.8727], ["O", 0.5099, 0.6613, 0.9173], ["O", 0.1056, 0.818, 0.7297], ["Hf", 0.4791, 0.3062, 0.8927], ["O", 0.1704, 0.3322, 0.9581], ["Nb", 0.0996, 0.9803, 0.7223], ["O", 0.2958, 0.8264, 0.8551], ["O", 0.0106, 0.1728, 0.9142], ["O", 0.8508, 0.2364, 0.8369], ["O", 0.3177, 0.6385, 0.6367], ["O", 0.9756, 0.5286, 0.7322], ["O", 0.8081, 0.1815, 0.6357], ["Hf", 0.1502, 0.7893, 0.8213], ["O", 0.8464, 0.2236, 0.9613], ["O", 0.0196, 0.4951, 0.6361], ["O", 0.9239, 0.9307, 0.7396], ["O", 0.7199, 0.7346, 0.7773], ["O", 0.4392, 0.3425, 0.8527], ["Nb", 0.5935, 0.3706, 0.8242], ["O", 0.0919, 0.6022, 0.8362], ["Nb", 0.1789, 0.6899, 0.937], ["O", 0.0118, 0.7009, 0.7874], ["N", 0.3411, 0.0638, 0.8852], ["O", 0.9807, 0.6413, 0.6858], ["Hf", 0.7837, 0.2869, 0.8729], ["N", 0.2366, 0.1103, 0.7458], ["Hf", 0.6013, 0.5317, 0.7668], ["Nb", 0.4425, 0.9667, 0.8806], ["O", 0.2838, 0.4891, 0.7976], ["Nb", 0.6786, 0.6463, 0.9356], ["O", 0.7139, 0.9566, 0.9161], ["O", 0.7272, 0.9695, 0.809], ["O", 0.4991, 0.1681, 0.6826], ["Hf", 0.811, 0.9741, 0.7079], ["O", 0.1642, 0.3327, 0.7402], ["O", 0.7863, 0.3345, 0.6888], ["O", 0.449, 0.5263, 0.7445], ["O", 0.8701, 0.9962, 0.8623], ["O", 0.3112, 0.1497, 0.9615], ["Nb", 0.9134, 0.113, 0.8293], ["Nb", 0.1454, 0.904, 0.8842], ["O", 0.3011, 0.8377, 0.69], ["O", 0.6362, 0.2898, 0.9628], ["O", 0.1662, 0.5365, 0.6925], ["Nb", 0.1597, 0.6924, 0.7123], ["O", 0.7229, 0.9784, 0.7453], ["Hf", 0.0014, 0.3416, 0.9286], ["Hf", 0.3314, 0.3243, 0.7313], ["O", 0.3436, 0.6757, 0.9594], ["N", 0.187, 0.8188, 0.9599], ["Nb", 0.3336, 0.9785, 0.6614], ["O", 0.0309, 0.0279, 0.6365], ["Hf", 0.2971, 0.3906, 0.831], ["Nb", 0.1656, 0.4943, 0.6541], ["O", 0.2775, 0.9489, 0.7944], ["O", 0.621, 0.2583, 0.9058], ["O", 0.4769, 0.3125, 0.7594], ["Nb", 0.8244, 0.5033, 0.7028], ["Nb", 0.4829, 0.3177, 0.6645], ["Hf", 0.5228, 0.8353, 0.936], ["O", 0.3521, 0.7739, 0.9052], ["Nb", 0.794, 0.9282, 0.7764], ["N", 0.3303, 0.1715, 0.6399], ["O", 0.7457, 0.4514, 0.7962], ["O", 0.6458, 0.788, 0.6363], ["O", 0.0342, 0.515, 0.9573], ["O", 0.7989, 0.6376, 0.9619], ["O", 0.6974, 0.3965, 0.8575], ["O", 0.0045, 0.4372, 0.7803], ["O", 0.6445, 0.3151, 0.6385], ["O", 0.805, 0.7816, 0.9098], ["Hf", 0.192, 0.4886, 0.7633], ["N", 0.0672, 0.9781, 0.907], ["O", 0.6613, 0.5021, 0.6845], ["O", 0.6049, 0.4905, 0.9114], ["O", 0.4929, 0.5033, 0.9619], ["O", 0.1008, 0.7217, 0.9008], ["O", 0.0182, 0.0879, 0.6949], ["O", 0.5295, 0.4874, 0.808], ["O", 0.7103, 0.0549, 0.6875], ["O", 0.8098, 0.2195, 0.9111], ["O", 0.1929, 0.5061, 0.9154], ["O", 0.7411, 0.7883, 0.6907], ["O", 0.9971, 0.0192, 0.9621], ["O", 0.2723, 0.2115, 0.8048], ["Nb", 0.6854, 0.6718, 0.6576], ["Nb", 0.343, 0.1341, 0.7826], ["N", 0.1601, 0.3222, 0.6413], ["O", 0.0999, 0.2424, 0.8384], ["O", 0.5248, 0.4971, 0.639], ["O", 0.6511, 0.7882, 0.9614], ["O", 0.5813, 0.0026, 0.9667], ["Nb", 0.1557, 0.1607, 0.6616], ["Hf", 0.1592, 0.1368, 0.9388], ["Hf", 0.3509, 0.4847, 0.9329], ["O", 0.2037, 0.8621, 0.6356], ["O", 0.8305, 0.6853, 0.6371], ["O", 0.7586, 0.5268, 0.7427], ["O", 0.5116, 0.007, 0.9198], ["N", 0.5028, 0.0166, 0.6404], ["N", 0.3393, 0.3119, 0.6877], ["Nb", 0.9084, 0.5297, 0.7717], ["O", 0.3195, 0.3096, 0.9126], ["O", 0.5132, 0.1966, 0.8089], ["O", 0.2947, 0.5209, 0.8591], ["Nb", 0.6752, 0.1634, 0.6616], ["Nb", 0.6636, 0.1716, 0.94], ["Nb", 0.8785, 0.9785, 0.9019], ["O", 0.9821, 0.4304, 0.8864], ["O", 0.9705, 0.0647, 0.7932], ["O", 0.1941, 0.0142, 0.6849], ["O", 0.068, 0.8689, 0.847]]}, "definitions": "The barrier for holes is the channel's valence edge less the insulator's, and that for electrons is the insulator's conduction edge less the channel's. By our own rule, the glass's valence edge passes over one filled level for every 20 anions, which in oxides usually puts it 0.2 to 0.7 eV under the highest, and with nitrogen can put it further. Its conduction edge passes over up to as many empty levels that are spread over fewer than ten atoms.", "run_times": ["r²SCAN and HSE06 on the channel's crystal (4 atoms): 11 s on 16 vCPUs (Intel Xeon).", "melt, quench and vibrations of the glass with PET-MAD, 6 runs (102 atoms): 1,365 to 2,168 s each on 4 vCPUs (AMD EPYC, Intel Xeon).", "r²SCAN relaxation of the glass in the DFT code, 6 runs (102 atoms): 364 to 1,121 s each on 16 vCPUs (AMD EPYC, Intel Xeon).", "levels of the glass in the DFT code, once with HSE06 and twice with dielectric-dependent PBE0, 6 runs (102 atoms): 673 to 873 s each on 16 vCPUs (Intel Xeon).", "melt and quench of the insulator on the channel with PET-MAD, 10 runs (282 atoms): 550 to 1,756 s each on 16 vCPUs (AMD EPYC, Intel Xeon).", "r²SCAN relaxation of the stack in the DFT code, 10 runs (372 atoms): 500 to 2,485 s each on 16 vCPUs (AMD EPYC, Intel Xeon)."]}